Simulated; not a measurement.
{"formula": "BaSc2Se4", "space_group": "Pnma", "property": "Bader charges", "method": {"name": "r²SCAN+rVV10, with Bader's analysis of the density", "program": "our DFT code", "known_error": "In our tests on over 100 crystals, our DFT code's and VASP's mean charges of an element differed by 0.01 e in the median, and by about 0.3 e at most, in perchlorates, where our DFT code's match a calculation with all the electrons."}, "notes": ["Sites are numbered by element in the order of the structure's list, and are given only where an element's atoms differ by 0.05 e or more.", "A Bader charge is not an oxidation state: in a salt it's usually smaller, and in an alloy it also counts how the atoms share the space.", "Our own script averages the atoms' charges, and gives any maximum of the density on a bond between two like atoms of a non-metal or metalloid to those atoms.", "The remaining notes are on the crystal's structure and ground state.", "The gap in r²SCAN+rVV10 is typically 20 to 30% too narrow, by our tests."], "values": {"mean_charges_e": {"Ba": 1.43, "Sc": 1.82, "Se": -1.27}, "charges_of_unlike_sites_e": {"Se1": -1.24, "Se2": -1.3, "Se3": -1.26, "Se4": -1.27}, "mean_basin_volumes_Å3": {"Ba": 25.6, "Sc": 10.9, "Se": 33.0}}, "structure": {"cell": {"a": 12.41, "b": 3.99, "c": 14.486}, "sites": [["Ba", "4c", 0.239, 0.25, 0.1679], ["Sc", "4c", 0.0604, 0.25, 0.3923], ["Sc", "4c", 0.0781, 0.25, 0.9015], ["Se", "4c", 0.0834, 0.25, 0.5748], ["Se", "4c", 0.2955, 0.25, 0.85], ["Se", "4c", 0.3797, 0.25, 0.5236], ["Se", "4c", 0.474, 0.25, 0.2837]], "relaxed_in": "r²SCAN+rVV10", "starting_structure": "a calculated one from the Alexandria database"}, "ground_state": {"method": "r²SCAN+rVV10", "program": "our DFT code", "energy_above_hull_meV_per_atom": 0, "magnetic_order": "none"}, "run_times": {"this_property": ["Our DFT code, r²SCAN+rVV10 single point with Bader charges (28 atoms, 56 k-points): 41 s on 16 vCPUs (AMD EPYC)."]}}